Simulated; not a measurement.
{"formula": "FeCo2ZnC", "space_group": "C2/m", "property": "magnetic ground state among collinear orders", "method": {"name": "r²SCAN", "program": "dft", "known_error": "On metals of V to Ni other than oxides and halides in our tests, it told rightly whether a magnet has a net moment or is an antiferromagnet in 82 of 96, made strong magnets' net moments 14% too large on average, and gave moments to 13 of 22 that have no magnetic order. Its competing phases and elements may have used any of our builds. Put on one zero, their energies agreed within 0.13 meV per atom in nine of ten, but about one magnetic run in fifty ended in another state."}, "notes": ["The moments are spins alone, and a site's is that within a sphere whose radius is about 0.4 of its atom's shortest bond.", "r²SCAN puts the magnetic metals Cr, Fe and Co too low in energy beside many of their compounds, so one that has been made can seem unstable, most of all where that element is among its competing phases.", "Plain r²SCAN's moments in the antiferromagnetic metals that we tested were about right where the measured ones are large, but 1 to 2 μB too high where those are about 2 μB or less. Plain r²SCAN also gives moments, small or large, to many metals that have no magnetic order."], "caution": "Some of these results are doubtful; see the notes after them.", "values": {"magnetic_order": "antiferromagnetic", "kind_of_order_is_decided_in_this_method": false, "net_moment_μB_per_formula_unit": 0.0, "site_moments_μB": {"Fe": [2.2, -2.2], "Co": [1.39, -1.39]}, "list_of_orders": [{"order": "parallel spins", "energy_meV_per_magnetic_atom": 0}, {"order": "the ground state's order (spins opposed in half of the Co–Co pairs at 2.65 Å, half of the Co–Fe pairs at 2.67 Å and all of the Fe–Fe pairs at 3.80 Å)", "energy_meV_per_magnetic_atom": 16.0}, {"order": "spins opposed in 1/4 of the Co–Co pairs at 2.65 Å, 1/4 of the Co–Fe pairs at 2.67 Å and half of the Fe–Fe pairs at 3.80 Å (1.0 μB on Co)", "energy_meV_per_magnetic_atom": 26}, {"order": "Co opposed to Fe (spins opposed in none of the Co–Co pairs at 2.65 Å, all of the Co–Fe pairs at 2.67 Å and none of the Fe–Fe pairs at 3.80 Å)", "energy_meV_per_magnetic_atom": 115}]}, "structure": {"cell": {"a": 5.321, "b": 5.383, "c": 3.795, "beta": 93.31}, "sites": [["Fe", "2a", 0, 0, 0], ["Co", "4f", 0.25, 0.25, 0.5], ["Zn", "2b", 0, 0.5, 0], ["C", "2c", 0, 0, 0.5]], "relaxed_in": "r²SCAN", "starting_structure": "a calculated one from the Alexandria database"}, "ground_state": {"method": "r²SCAN", "program": "dft", "energy_above_hull_meV_per_atom": 211}, "notes_on_the_results": {"notes": ["By their coarse meshes of k-points, the list's energies can be several meV off.", "The crystal's relaxation began in space group P4/mmm with 5 atoms in the primitive cell, and didn't keep that symmetry.", "The magnetic order is undecided, since the lowest states are too close to rank with confidence. One of them has a net moment of 4.9 μB per formula unit, and the values are for another. Spins are parallel out to 2.62 Å, and opposed in all of the Co–Co pairs at 2.66 Å and in none at 2.69 Å.", "This is the lowest state found from 16 collinear starts. The list's distances and energies, per Fe or Co atom, are from rougher runs with fewer k-points, on the structure relaxed from parallel spins. With the two compared states relaxed and with the full k-points, this state lies 1.9 meV per Fe or Co atom below parallel spins. The list leaves out further states, from +41 up.", "This order ends lower than in the list, after a relaxation that strains the crystal by up to 2.9%."]}}